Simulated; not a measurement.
{"formula": "ZrS2", "space_group": "P-3m1", "property": "point defect", "of": {"defect": "Hf on Zr's site"}, "method": {"name": "r²SCAN+rVV10 supercell at one k-point, searched from several starting structures in PBEsol, corrected for its size, and set against HSE06's band edges", "program": "VASP 6.6.1, with our DFT code for the band edges and the permittivity, and pydefect 0.10.1 for the correction", "known_error": "Twenty-nine levels of Ti to Cu, nearly all in tetrahedral semiconductors, were 0.2 eV from measured ones on average, but both in gaps of over 3.5 eV were 0.8 too high; formation energies were 0.5 eV off for Schottky and Frenkel pairs, nearly all in halides, and a like calculation of neutral oxygen vacancies was 0.8 eV off; those tests had no 4d or 5d guest."}, "notes": ["Charges from +2 to −2 were calculated, in a supercell of 54 atoms whose images lie 11.0 Å apart. There, at one mean-value k-point, away from Γ, VASP relaxed 15 defect structures with PBEsol, and then, with r²SCAN+rVV10, the best at each charge that the defect held. A relaxation stops, often at its first step in the second functional, once it is predicted to gain under 4 meV more in the first or 8 meV in the second, and that gain is counted. One that runs out of steps may have up to 50 meV left. The size correction (after Kumagai and Oba) uses a static permittivity of 6 to 43 by axis.", "Where Hf has a partly filled d or f shell, its levels are less sure, since r²SCAN misplaces such a shell.", "An electron that might trap itself beside it wasn't sought. Only the nearest neighbours are listed, so longer bonds may be left out.", "Spin–orbit coupling is left out, though it is strong in the 5d shell of Hf, so any level or spin that involves that shell is less sure.", "The remaining notes are on the crystal's structure and ground state.", "A crystal with this formula and space group has been made, but this one began from another, predicted structure, and needn't have the same arrangement of atoms.", "The gap in r²SCAN+rVV10 is typically 20 to 30% too narrow, by our tests."], "caution": "Some of these results are doubtful; see the notes after them.", "values": {"host_band_gap_eV": 1.68, "stable_charges": [0], "transition_levels": [], "formation_energy_with_fermi_level_at_valence_band_top_eV": {"0": -0.03}, "formation_energy_with_fermi_level_in_mid_gap_eV": -0.03, "growth_for_these_energies": {"favours_the_defect": "most", "chemical_potentials_from_elements_at_0_K_eV": {"Hf": -2.82, "Zr": -2.79}, "in_equilibrium_with": ["solid HfS₂ from the Materials Project"]}}, "structure": {"cell": {"a": 3.674, "c": 5.862}, "sites": [["Zr", "1a", 0, 0, 0], ["S", "2d", "1/3", "2/3", 0.2461]], "relaxed_in": "r²SCAN+rVV10", "starting_structure": "a guess, made by putting other elements into another crystal's structure, and relaxing or resizing it with learned potentials"}, "ground_state": {"method": "r²SCAN+rVV10", "program": "our DFT code", "energy_above_hull_meV_per_atom": 0, "magnetic_order": "none"}, "notes_on_the_results": {"notes": ["Aligned by the mean electrostatic potential, HSE06's valence-band top lies 0.31 eV below r²SCAN+rVV10's, and its conduction-band bottom 0.20 eV above r²SCAN+rVV10's, whose gap is 1.17 eV with the supercell's settings. Unless it is said below, a deep level stays put while those edges move, so its depth changes by that edge's shift.", "The defect is neutral at every Fermi level, with no level in the gap.", "At a charge of 0, it has 6 S at 2.54 Å, where Zr had 6 S at 2.57 Å.", "With the Fermi level at the valence-band top, the formation energy is 1.08 eV at a charge of +2. By these runs that charge is never stable, and in a larger cell the defect may not keep it.", "When neutral it costs about nothing, so it mixes freely with the host.", "The remaining notes are on the crystal's structure and ground state.", "The crystal's relaxation began in space group P-3m1 with 9 atoms in the primitive cell, and ended within 0.03 Å of a smaller cell in that group."]}, "run_times": {"this_property": ["Our DFT code, r²SCAN single point, 2 runs (3 atoms): 3 s (144 k-points) and 4 s (700 k-points) on 4 vCPUs (AMD EPYC).", "Our DFT code, r²SCAN single point with band energies, 2 runs (3 atoms, 144 k-points): 4 s (bands at 41 k-points) and 6 s (bands at 127 k-points) on 4 vCPUs (AMD EPYC).", "Our DFT code, HSE06 single point with band energies (3 atoms, 288 k-points, bands at 3 k-points): 15 s on 16 vCPUs (Intel Xeon).", "Our DFT code, r²SCAN single point with band energies (3 atoms, 288 k-points, bands at 4 k-points): 4 s on 4 vCPUs (Intel Xeon).", "Our DFT code, r²SCAN DFPT Γ-point phonons, permittivity and Born charges with their ground state (3 atoms, 288 k-points, further k-points of its own for the field's response): 17 s on 4 vCPUs (Intel Xeon).", "pydefect, finite-size charge corrections, 15 runs: 2 to 4 s each on 4 vCPUs (Intel Xeon), summing to 41 s.", "Its runs, timed or not, include those on the perfect crystal, and any on an element, but not those behind its hull of competing phases."]}}